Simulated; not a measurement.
{"material": "amorphous Co₅₈Si₁₈B₁₆Zr₈", "nominal_atomic_percent": {"B": 16.0, "Co": 58.0, "Si": 18.0, "Zr": 8.0}, "how_its_cells_were_made": "The learned potential PET-OMat-S 1.0 cooled 4 melts of about 100 atoms (starting temperature 3000 to 3200 K) at 83 to 89 K/ps, with its pressure corrected to DFT's, to 45% of their starting temperature, and then to 300 K in a few ps. VASP, in r²SCAN at one k-point, with collinear spin from a ferromagnetic start, then relaxed each glass's atoms and volume at 0 K. So fast a quench leaves more disorder than a real glass has, and the composition may really crystallise or unmix.", "cell": "Number 1 of 4. One cell's values scatter about the glass's.", "atoms_in_the_cell": {"B": 16, "Co": 58, "Si": 18, "Zr": 8}, "structure": {"method": "A learned potential's quench, relaxed in r²SCAN by VASP.", "cubic_cell_side_angstrom": 10.284, "positions_angstrom": {"B": [[8.4, 1.51, 9.16], [5.25, 2.49, 3.16], [3.56, 9.31, 5.16], [8.15, 1.52, 3.64], [4.22, 8.45, 6.6], [6.99, 2.41, 10.13], [10.1, 0.23, 6.19], [7.0, 2.78, 2.93], [9.2, 0.51, 2.53], [2.16, 0.84, 8.66], [5.02, 9.39, 10.03], [2.39, 6.21, 5.13], [2.46, 9.82, 1.14], [4.1, 3.48, 4.19], [1.32, 0.02, 9.96], [3.98, 6.91, 2.76]], "Co": [[8.5, 4.21, 6.85], [8.19, 0.53, 5.42], [5.33, 2.58, 1.08], [0.56, 0.63, 1.42], [9.27, 8.55, 6.29], [7.91, 6.62, 6.52], [3.16, 0.03, 7.07], [10.04, 8.81, 2.25], [0.37, 3.82, 7.64], [4.3, 4.12, 7.71], [0.63, 5.22, 3.78], [7.92, 5.59, 2.79], [0.39, 6.0, 9.82], [6.57, 8.03, 0.03], [0.1, 6.61, 1.91], [4.61, 4.92, 5.51], [2.25, 5.16, 8.62], [6.76, 0.35, 9.66], [5.92, 7.36, 2.69], [2.25, 4.32, 6.07], [3.98, 8.2, 1.19], [4.31, 0.46, 1.27], [9.13, 7.31, 4.15], [3.1, 9.47, 9.46], [5.37, 9.16, 8.08], [5.85, 4.24, 9.68], [4.42, 9.4, 3.36], [4.23, 5.44, 1.36], [4.01, 1.42, 4.21], [8.84, 10.21, 7.88], [3.07, 5.23, 3.55], [2.44, 2.74, 8.23], [7.9, 9.43, 3.11], [6.21, 0.76, 3.67], [9.0, 3.5, 9.47], [0.23, 1.5, 9.15], [0.96, 9.66, 7.92], [7.52, 3.74, 1.24], [5.1, 0.3, 5.9], [2.44, 1.81, 0.32], [3.38, 3.0, 2.32], [2.05, 2.74, 4.39], [7.01, 2.67, 8.15], [1.85, 0.18, 5.04], [5.66, 4.44, 3.06], [3.26, 6.43, 6.95], [2.37, 0.69, 2.84], [1.11, 1.72, 6.6], [10.23, 1.47, 4.13], [1.78, 4.51, 1.3], [8.98, 3.4, 3.31], [5.61, 6.89, 6.78], [9.81, 7.8, 8.46], [4.15, 7.29, 4.76], [7.4, 1.21, 1.64], [1.16, 8.43, 0.37], [2.08, 8.23, 6.1], [10.04, 9.47, 4.4]], "Si": [[6.4, 4.81, 7.39], [6.39, 5.78, 1.02], [8.13, 7.56, 1.82], [1.9, 7.58, 8.55], [7.46, 8.32, 8.12], [6.17, 9.52, 1.66], [8.67, 5.13, 4.83], [6.79, 0.57, 7.28], [9.07, 2.07, 7.18], [9.25, 2.07, 0.85], [3.61, 2.35, 6.22], [0.94, 3.6, 9.8], [0.03, 3.47, 5.35], [6.33, 6.06, 4.58], [2.33, 6.61, 0.99], [9.62, 4.6, 1.3], [0.95, 2.73, 2.41], [3.63, 3.82, 10.1]], "Zr": [[1.92, 8.12, 3.44], [9.0, 9.5, 0.05], [4.62, 6.69, 9.22], [6.64, 8.72, 5.25], [8.14, 5.88, 9.22], [0.34, 6.15, 6.55], [6.47, 2.81, 5.39], [4.64, 1.51, 8.83]]}}, "density": {"method": "The volume that VASP's r²SCAN gave after the learned potential's quench.", "known_error": "Against 31 measured amorphous metals it was 3% high on average, and its root-mean-square error in a change was 9%.", "g_per_cm3": 7.37}}